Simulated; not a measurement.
{"formula": "SrAu4In4", "space_group": "P4_2/nmc", "property": "relaxed structure and formation energy", "method": {"name": "r²SCAN", "program": "dft", "known_error": "On alloys and other crystals with few anions or none in our tests, it missed measured formation enthalpies by 0.05 eV per atom and volumes by 1.5% on average. Its competing phases and elements may have used any of our builds. Put on one zero, their energies agreed within 0.13 meV per atom in nine of ten, but about one magnetic run in fifty ended in another state."}, "notes": ["A learned potential took the relaxation's first steps, and DFT finished it. No distortion of lower symmetry was looked for, except any that an order of spins or orbitals brings, so the crystal may be unstable against one.", "The values with spin–orbit coupling rest on a further run, with no atom moved. All the others leave it out.", "The hull is built from a list of measured and predicted phases of these elements, in the same method. Most of those were relaxed by a learned potential and then loosely by DFT, which in a few left the potential's cell as it was.", "In our tests the cohesive energies of 22 transition metals missed by 0.4 eV per atom on average, and a compound carries its elements' errors in proportion.", "The states at the Fermi level are averaged over about 0.1 eV.", "The formation energy is relative to fcc Sr (ferromagnetic in r²SCAN, unlike the real metal; the moments lower that metal by about 8 meV per Sr atom), fcc Au and tetragonal In.", "Our list of phases has no other structure of this formula, so none was compared."], "structure": {"origin_choice": 2, "cell": {"a": 6.906, "c": 9.133}, "sites": [["Sr", "2a", 0.75, 0.25, 0.75], ["Au", "8g", 0.25, 0.0462, 0.5721], ["In", "8g", 0.25, 0.0097, 0.874]], "relaxed_in": "r²SCAN", "before_relaxation": {"source": "a calculated one from the Alexandria database", "space_group": "P4_2/nmc", "origin_choice": 2, "cell": {"a": 6.985, "c": 9.237}, "sites": [["Sr", "2a", 0.75, 0.25, 0.75], ["Au", "8g", 0.25, 0.0455, 0.5701], ["In", "8g", 0.25, 0.0103, 0.8721]]}}, "values": {"formation_energy_eV_per_atom": -0.44, "energy_above_hull_meV_per_atom": 59, "cohesive_energy_eV_per_atom": 3.23, "band_gap_eV": 0.0, "states_at_fermi_level_per_eV_per_atom": 0.38, "unenhanced_sommerfeld_coefficient_mJ_per_K2_per_mol_of_atoms": 0.9, "density_g_per_cm3": 10.18, "volume_Å3_per_atom": 24.2, "magnetic_order": "none", "formation_energy_with_spin_orbit_eV_per_atom": -0.449, "band_gap_with_spin_orbit_eV": 0.0, "states_at_fermi_level_with_spin_orbit_per_eV_per_atom": 0.38, "dimensions_of_bonding": 3, "is_polar": false, "nearest_neighbours_Å": {"Au–In": 2.76, "Sr–Au": 3.58}, "neighbours": {"Sr": "12 Au (4 at 3.58 and 8 at 4.07 Å) and 12 In (4 at 3.87 and 8 at 4.00 Å)", "Au": "5 In (2 at 2.76, 1 at 2.77 and 2 at 2.83 Å), 1 Au at 2.82 Å and 3 Sr (1 at 3.58 and 2 at 4.07 Å) [2 more Au at 3.75 Å]", "In": "5 Au (2 at 2.76, 1 at 2.77 and 2 at 2.83 Å), 4 In (1 at 3.32, 2 at 3.40 and 1 at 3.59 Å) and 3 Sr (1 at 3.87 and 2 at 4.00 Å)"}, "lowest_mixture_of_other_formulas": [{"formula": "SrAu3In3", "space_group": "Pmmn", "share_of_atoms": 0.778, "formation_energy_eV_per_atom": -0.562, "structure_is_from": "the Materials Project"}, {"formula": "AuIn", "space_group": "Cmcm", "share_of_atoms": 0.222, "formation_energy_eV_per_atom": -0.28, "structure_is_from": "our own calculations"}], "energy_above_that_mixture_meV_per_atom": 59}, "notes_on_the_results": {"notes": ["No lower state came from starting with parallel spins."]}, "run_times": {"relaxation_and_ground_state": ["The learned potential PET-MAD, first guess at the structure, which DFT may not use (18 atoms): 12 s on 4 vCPUs (AMD EPYC).", "r²SCAN single point, 4 runs (18 atoms): from 30 s (72 k-points, light settings) to 51 s (72 k-points, spin-polarised, light settings) on 4 vCPUs (Intel Xeon), summing to 2.7 min.", "r²SCAN single point (18 atoms, 200 k-points): 14 s on 16 vCPUs (Intel Xeon).", "r²SCAN relaxation (18 atoms, 96 k-points, 5 steps): 16 s on 16 vCPUs (Intel Xeon).", "r²SCAN single point with band energies (18 atoms, 96 k-points, bands at 78 k-points): 33 s on 16 vCPUs (Intel Xeon).", "r²SCAN single point with density of states (18 atoms, 54 k-points, 432-point k-mesh for the density of states): 25 s on 16 vCPUs (Intel Xeon).", "r²SCAN+SOC single point with density of states (18 atoms, 54 k-points, 432-point k-mesh for the density of states): 43 s on 16 vCPUs (Intel Xeon).", "Together these used 47 vCPU-minutes."]}}